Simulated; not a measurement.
{"formula": "Ti4PdAl", "space_group": "P4/mmm", "property": "electric field gradients and quadrupole couplings", "method": {"name": "r²SCAN", "program": "our DFT code", "known_error": "In our tests on 74 crystals, 83 quadrupole couplings of various elements lay typically 10% from the measured ones, and within 25% four times in five, though small ones can be far off."}, "notes": ["The gradients are for atoms at rest. Vzz is the tensor's principal value of largest size. A coupling is the size of eQVzz/h, for the isotope's tabulated quadrupole moment Q (Stone, IAEA, INDC(NDS)-0833, 2021). A site's number counts its element's sites in the structure's order.", "The gradient at Pd is what is left of large parts that cancel. In our repeats of gradients over 0.3 × 10²¹ V/m² that passed our other checks, our DFT code's and VASP's sizes differed by over a quarter at 3 of 36 sites of Pd and 12 of 55 of Pt."], "caution": "Some of these results are doubtful; see the notes after them.", "structure": {"cell": {"a": 3.115, "c": 10.03}, "sites": [["Ti", "2g", 0, 0, 0.3325], ["Ti", "2h", 0.5, 0.5, 0.1633], ["Pd", "1a", 0, 0, 0], ["Al", "1d", 0.5, 0.5, 0.5]], "relaxed_in": "r²SCAN", "starting_structure": "a calculated one from the Alexandria database"}, "values": {"sites": {"Ti1": {"Vzz_1e21_V_per_m2": 2.07, "asymmetry": 0.0, "isotope": "49Ti", "quadrupole_coupling_size_MHz": 12.4, "highest_NQR_line_MHz": 2.65}, "Ti2": {"Vzz_1e21_V_per_m2": 1.54, "asymmetry": 0.0, "isotope": "49Ti", "quadrupole_coupling_size_MHz": 9.18, "highest_NQR_line_MHz": 1.97}, "Pd": {"Vzz_1e21_V_per_m2": -9.58, "asymmetry": 0.0, "isotope": "105Pd", "quadrupole_coupling_size_MHz": 153, "highest_NQR_line_MHz": 45.9}, "Al": {"Vzz_1e21_V_per_m2": -0.71, "asymmetry": 0.0, "Vzz_axis": "along c", "isotope": "27Al", "quadrupole_coupling_size_MHz": 2.53, "highest_NQR_line_MHz": 0.758}}}, "ground_state": {"method": "r²SCAN", "program": "our DFT code", "energy_above_hull_meV_per_atom": 28, "magnetic_order": "none"}, "notes_on_the_results": {"notes": ["By Löwdin's projections, Al's p orbital along the axis of Vzz holds 0.98 electrons, and the two across it 0.85 each on average. These counts move charge from anions to cations, so they compare only between sites with like neighbours, and to about 0.03 electron. In our tests an imbalance of under 0.2 electron followed the gradient poorly.", "At Ti1, Ti2 and Pd, a coarser mesh of k-points may change the gradient by up to a quarter, or by 0.04 × 10²¹ V/m² where it is small."]}, "run_times": {"this_property": ["Our DFT code, r²SCAN single point with electric field gradients (6 atoms, 4,056 k-points): 10 s on 16 vCPUs (AMD EPYC).", "Our DFT code, r²SCAN single point with electric field gradients (6 atoms, 1,936 k-points): 21 s on 4 vCPUs (AMD EPYC).", "Our DFT code, r²SCAN single point (6 atoms, 968 k-points): 14 s on 4 vCPUs (AMD EPYC).", "Together these used 5.0 vCPU-minutes."]}}